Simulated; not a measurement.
{"formula": "PdPtS2", "space_group": "Pmna", "property": "spin–orbit splittings at the band edges", "method": {"name": "r²SCAN with spin–orbit coupling", "program": "dft", "known_error": "In our tests on 11 semiconductors with no atom heavier than tellurium, r²SCAN's split-off energies were typically 5% under the measured ones (in Carrier and Wei, arXiv:cond-mat/0403409), while its gaps are usually too narrow, and its spin splittings have had only one test against measurement (Sakano et al., arXiv:1205.3005)."}, "notes": ["The bands, and so the gap, were made self-consistent with spin–orbit coupling, with no atom moved.", "The crystal has an inversion, which with time reversal keeps every level twofold, so no band's spins are split.", "The remaining notes are on the crystal's structure and ground state.", "The ground state's two gaps alone don't show whether spin–orbit coupling has inverted the bands."], "caution": "The crystal's structure or ground state is in some doubt; see the notes after the results.", "structure": {"cell": {"a": 6.145, "b": 4.956, "c": 4.927}, "sites": [["Pd", "2a", 0, 0, 0], ["Pt", "2c", 0.5, 0.5, 0], ["S", "4g", 0.25, 0.252, 0.25]], "relaxed_in": "r²SCAN", "starting_structure": "a calculated one, made by putting other elements into a structure from the Materials Project or the Crystallography Open Database and relaxing it with the learned potential PET-OMat"}, "values": {"r²SCAN_gap_without_the_coupling_eV": 0.24, "r²SCAN_gap_with_the_coupling_eV": 0.2, "valence_top_at": "Γ", "conduction_bottom_at": "Γ", "valence_spin_splitting_meV": 0, "valence_spin_splitting_coefficient_α_eV_Å": 0, "conduction_spin_splitting_meV": 0, "conduction_spin_splitting_coefficient_α_eV_Å": 0}, "ground_state": {"method": "r²SCAN", "program": "dft", "energy_above_hull_meV_per_atom": 2, "magnetic_order": "none"}, "notes_on_the_results": {"notes": ["Without the coupling, neither edge is a threefold level that lies clear of the other bands, so no split-off energy is given.", "The remaining notes are on the crystal's structure and ground state.", "In r²SCAN, a gap as narrow as this crystal's is often half the real one, or less."]}, "run_times": {"this_property": ["r²SCAN+SOC single point with band energies (8 atoms, 96 k-points, with a search for the band edges over many further k-points): 11 s on 16 vCPUs (AMD EPYC)."]}}